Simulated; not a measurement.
{"formula": "NiRhIr", "space_group": "I4mm", "property": "band gap", "method": {"name": "HSE06, without phonons or spin–orbit coupling", "program": "dft", "known_error": "In our tests HSE06 closed several narrow gaps, of up to 0.3 eV, and an optical one of 0.75 eV. A zero can also be false where the real crystal has a lower symmetry."}, "structure": {"cell": {"a": 2.68, "c": 10.753}, "sites": [["Ni", "2a", 0, 0, 0], ["Rh", "2a", 0, 0, 0.3351], ["Ir", "2a", 0, 0, 0.6598]], "relaxed_in": "r²SCAN", "starting_structure": "a calculated one from the Alexandria database"}, "values": {"band_gap_eV": 0.0, "band_gap_with_spin_orbit_eV": null}, "ground_state": {"method": "r²SCAN", "program": "dft", "energy_above_hull_meV_per_atom": 62, "band_gap_eV": 0.0, "band_gap_with_spin_orbit_eV": 0.0, "magnetic_order": "none"}, "notes_on_the_results": {"notes": ["HSE06 with spin–orbit coupling wasn't run, since so plain a metal would have no gap with it either."]}, "run_times": {"this_property": ["HSE06 single point with band energies (3 atoms, 512 k-points, bands at 5 k-points): 24 s on 16 vCPUs (Intel Xeon)."]}}